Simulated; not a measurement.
{"formula": "CaAu2O4", "space_group": "I4_1/a", "property": "point defect", "of": {"defect": "N on O's site"}, "method": {"name": "HSE06 supercell at one k-point, with the atoms held where r²SCAN left them after a search in PBEsol, and corrected for its size", "program": "VASP 6.6.1, with our DFT code for the band gap and the permittivities, and pydefect 0.10.1 for the correction", "known_error": "Only two deep acceptors' levels were checked, which were 0.06 and 0.13 eV deeper than measured."}, "notes": ["Charges from +1 to −1 were calculated, in a supercell of 70 atoms whose images lie 10.1 Å apart. There, at one mean-value k-point, away from Γ, VASP relaxed six defect structures with PBEsol, and then, with r²SCAN, the best at each charge that the defect held. A relaxation stops, often at its first step in the second functional, once it is predicted to gain under 4 meV more in the first or 8 meV in the second, and that gain is counted. One that runs out of steps may have up to 50 meV left. The size correction (after Kumagai and Oba) uses a static permittivity of 9.5 to 11.8 by axis.", "Only the nearest neighbours are listed, so longer bonds may be left out.", "The remaining notes are on the crystal's structure and ground state.", "The measured crystal that matches it was made under high pressure, and may be only metastable at normal pressure.", "In our tests on compounds of Rh, Ir, Pd, Pt or Au with oxygen or a halogen, the gap in r²SCAN was typically 30 to 50% narrower than HSE06's, which may itself be too wide.", "With spin–orbit coupling a gap in r²SCAN is usually too narrow, so it needn't be nearer the real one than the gap without."], "caution": "Some of these results are doubtful; see the notes after them.", "structure": {"origin_choice": 2, "cell": {"a": 6.012, "c": 10.07}, "sites": [["Ca", "4a", 0, 0.25, 0.125], ["Au", "8d", 0, 0, 0.5], ["O", "16f", 0.1564, 0.0445, 0.3256]], "relaxed_in": "r²SCAN", "starting_structure": "a measured one from the Crystallography Open Database"}, "values": {"host_band_gap_eV": 3.35, "stable_charges": [0, -1], "transition_levels": [{"charges": "0/-1", "above_valence_band_eV": 2.58, "below_conduction_band_eV": 0.77}]}, "ground_state": {"method": "r²SCAN", "program": "our DFT code", "energy_above_hull_meV_per_atom": 0, "magnetic_order": "none"}, "notes_on_the_results": {"notes": ["VASP then ran HSE06 on three of the defect's structures and on the perfect cell, with the atoms held. Those are the states that were stable in r²SCAN or might become so, and the hybrid hasn't tested any other charge. The valence-band top is the perfect cell's highest level, moved by r²SCAN's step from its k-point to the true top, and the gap of 3.4 eV is HSE06's by our DFT code. These values leave out spin–orbit coupling, which narrows the ground state's gap by 0.15 eV.", "As the Fermi level rises through the gap, the defect's charge goes from 0 to −1. (0/−1) lies 2.58 eV above the valence-band top and 0.77 eV below the conduction-band bottom. No positive state was found to be stable in the gap (though the crossing (+1/0) lies only 0.04 eV inside the valence band).", "Counting from the valence-band top, the study from r²SCAN's energies, in the same gap, has (+1/0) at 0.50 eV; (0/−1) at 2.56 eV.", "At a charge of −1, it has 2 Au at 1.99 Å and 2 Ca at 2.45 to 2.47 Å, where O had 2 Au at 2.01 Å and 2 Ca at 2.46 to 2.55 Å. At a charge of 0, with one unpaired electron and 80% of the atoms' spin on one N, it has 2 Au at 1.96 Å and 2 Ca at 2.59 to 2.63 Å, where O had 2 Au at 2.01 Å and 2 Ca at 2.46 to 2.55 Å.", "At a charge of +1, HSE06 leaves a force of 1.0 eV/Å, net of any in the perfect cell, on an atom of a localised state that misses being stable by 0.04 eV, so that state might gain up to some tenths of an eV by relaxing.", "HSE06 often makes so wide a gap too narrow, by a few tenths of an eV or, in the widest, by over 2 eV, so levels may lie further from one edge or both than is given, and one just inside the true gap may be missed."]}, "run_times": {"this_property": ["Our DFT code, r²SCAN single point (14 atoms, 4×4×4 k-mesh): 8 s on 4 vCPUs (AMD EPYC).", "Our DFT code, HSE06 single point with band energies (14 atoms, 4×4×4 k-mesh, bands at 1 k-point): 33 s on 16 vCPUs (AMD EPYC).", "Our DFT code, r²SCAN single point with band energies (14 atoms, 5×5×5 k-mesh, bands at 4 k-points): 9 s on 4 vCPUs (AMD EPYC).", "Our DFT code, r²SCAN DFPT Γ-point phonons, permittivity and Born charges with their ground state (14 atoms, 75 k-points, further k-points of its own for the field's response): 26 s on 16 vCPUs (AMD EPYC).", "pydefect, finite-size charge corrections, 8 runs: 2 s each on 4 vCPUs (Intel Xeon), summing to 16 s.", "Its runs, timed or not, include those on the perfect crystal, and the semilocal search for the defect's structures."]}}